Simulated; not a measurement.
{"formula": "RuPdPt2", "space_group": "P4/mmm", "property": "plasma frequency and Fermi velocity", "method": {"name": "r²SCAN", "program": "The DFT code and BoltzTraP2 26.3.1", "known_error": "In our tests on 28 metals, its plasma frequencies missed the measured ones by 13% in the median and were mostly too high, most of all in the magnets Fe and FeSn, at 1.7 and 2.6 times the measured."}, "notes": ["BoltzTraP2 interpolated the bands from 767 irreducible k-points. The sums over the Fermi surface are at 300 K, without spin–orbit coupling. The plasma frequency is Drude's, unscreened. All electrons are taken to have one mean free path λ, which isn't calculated. Correlations that make electrons heavier are left out."], "structure": {"cell": {"a": 2.744, "c": 7.816}, "sites": [["Ru", "1a", 0, 0, 0], ["Pd", "1b", 0, 0, 0.5], ["Pt", "2h", 0.5, 0.5, 0.2383]], "relaxed_in": "r²SCAN", "starting_structure": "a calculated one from the Alexandria database"}, "values": {"plasma_frequency_eV": 6.54, "rms_fermi_velocity_1e5_m_per_s": 4.39, "resistivity_times_mean_free_path_1e-16_ohm_m2": 5.79, "lowest_plasma_frequency_eV": 5.61, "highest_plasma_frequency_eV": 6.96, "resistivity_times_mean_free_path_along_best_axis_1e-16_ohm_m2": 5.01, "resistivity_times_mean_free_path_along_worst_axis_1e-16_ohm_m2": 8.4}, "ground_state": {"method": "r²SCAN", "program": "dft", "energy_above_hull_meV_per_atom": 8, "magnetic_order": "none"}, "notes_on_the_results": {"notes": ["The plasma frequency is 6.96 eV in the ab plane and 5.61 along c, with a root mean square of 6.54. On their own k-mesh, these sums have 1.25 states per eV and atom at the Fermi level.", "The resistivity times λ is 5.01 × 10⁻¹⁶ Ω m² in the ab plane and 8.40 along c, with a harmonic mean of 5.79."]}, "run_times": {"this_property": ["r²SCAN single point with band energies, 5 runs (4 atoms, 726 k-points): from 9 s (bands at 126 k-points) to 17 s (bands at 320 k-points) on 4 vCPUs (AMD EPYC), summing to 63 s.", "BoltzTraP2, band interpolation and Boltzmann transport, 3 runs (4 atoms, 11 bands): from 11 s (126 irreducible k-points) to 19 s (767 irreducible k-points) on 4 vCPUs (AMD EPYC), summing to 46 s.", "Together these used 7.3 vCPU-minutes."]}}